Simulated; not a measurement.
{"formula": "Hf2NbC3", "space_group": "P-3m1", "property": "Bader charges", "method": {"name": "r²SCAN, with Bader's analysis of the density", "program": "our DFT code", "known_error": "In our tests on over 100 crystals, our DFT code's and VASP's mean charges of an element differed by 0.01 e in the median, and by about 0.3 e at most, in perchlorates, where our DFT code's match a calculation with all the electrons."}, "notes": ["Sites are numbered by element in the order of the structure's list, and are given only where an element's atoms differ by 0.05 e or more.", "A Bader charge is not an oxidation state: in a salt it's usually smaller, and in an alloy it also counts how the atoms share the space.", "Our own script averages the atoms' charges, and gives any maximum of the density on a bond between two like atoms of a non-metal or metalloid to those atoms.", "Electrons between the atoms, as in an electride, count as an atom's unless the density has a maximum there.", "The values leave out spin–orbit coupling."], "structure": {"cell": {"a": 3.24, "c": 7.945}, "sites": [["Hf", "2d", "1/3", "2/3", 0.3312], ["Nb", "1a", 0, 0, 0], ["C", "1b", 0, 0, 0.5], ["C", "2d", "1/3", "2/3", 0.8394]], "relaxed_in": "r²SCAN", "starting_structure": "a calculated one from the Open Quantum Materials Database"}, "values": {"mean_charges_e": {"Hf": 2.05, "Nb": 1.88, "C": -1.99}, "charges_of_unlike_sites_e": {"C1": -2.09, "C2": -1.94}, "mean_basin_volumes_Å3": {"Hf": 10.9, "Nb": 11.2, "C": 13.1}}, "ground_state": {"method": "r²SCAN", "program": "our DFT code", "energy_above_hull_meV_per_atom": 0, "magnetic_order": "none"}, "run_times": {"this_property": ["Our DFT code, r²SCAN single point with Bader charges (6 atoms, 1,125 k-points): 11 s on 4 vCPUs (AMD EPYC)."]}}